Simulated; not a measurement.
{"formula": "BaRh2Si9", "space_group": "C2/c", "property": "Seebeck coefficient against doping and temperature", "of": {"carriers": "electrons"}, "method": {"name": "Boltzmann equation at a constant relaxation time, on r²SCAN's bands with spin–orbit coupling", "program": "The DFT code and BoltzTraP2 26.3.1", "known_error": "In our tests on six undoped semimetals at 300 K, it had the wrong sign in four, and missed the measured coefficients by 9 to 177 μV/K. In later tests with the DFT code on ScAs and WSi₂, whose bands overlap by over 1 eV, it had the right signs, and missed their small coefficients by up to 7 μV/K. In our tests on 18 doped crystals with gaps under 1 eV in r²SCAN, it missed 76 measured coefficients by 24 μV/K in the median, and nine in ten by under 100. Our checks add no k-points between the lines that a note describes, so a value can occasionally be off by several times what they show, above all where many bands cross near an edge, as in a supercell."}, "notes": ["In an intermetallic compound of a transition metal, HSE06 can make the gap far too wide.", "Each mass is that of one parabolic band with as many electrons and the same conductivity or Seebeck coefficient. Those are of the electrons alone, and count the undoped crystal's own among them.", "The values without an axis are for grains of all orientations side by side. In so low a symmetry the axes are the conductivity's principal ones, which are found anew at each doping and temperature.", "While one sign of carrier conducts, the coefficient depends on how the relaxation time changes with energy, and not on its length. The second set of values has scattering in proportion to the density of states, which in doped crystals missed measurements by more, nearly always falling short, and sometimes had the wrong sign.", "The highest power factor is sought among the dopings of 10¹⁷ to 10²¹ per cm³ that give the coefficient the carriers' own sign, and leave the Fermi level within 0.5 eV of the gap.", "Doping only moves the Fermi level in the static crystal's bands, which is crude at 10²¹ per cm³. Phonon drag and polarons are left out, and whether the crystal can be so doped or so heated isn't calculated.", "The remaining notes are on the crystal's structure and ground state.", "In an intermetallic compound, boride, carbide or silicide of a transition metal, the gap in r²SCAN can be too wide as well as too narrow."], "caution": "Some of these results are doubtful; see the notes after them.", "structure": {"cell": {"a": 6.235, "b": 21.366, "c": 6.249, "beta": 90.36}, "sites": [["Ba", "4e", 0, 0.1869, 0.25], ["Rh", "4e", 0, 0.569, 0.25], ["Rh", "4e", 0, 0.9318, 0.25], ["Si", "4e", 0, 0.7504, 0.25], ["Si", "8f", 0.0006, 0.3402, 0.5248], ["Si", "8f", 0.1264, 0.0435, 0.1113], ["Si", "8f", 0.128, 0.4555, 0.3889], ["Si", "8f", 0.2267, 0.159, 0.7528]], "relaxed_in": "r²SCAN", "starting_structure": "a calculated one from the Materials Project"}, "values": {"net_doping_per_cm3": [1e+18, 1e+19, 1e+20, 1e+21], "seebeck_coefficient_microvolt_per_K": {"300 K": [55, -251, -132, -22], "600 K": [96, 53, -148, -51], "900 K": [69, 58, -45, -81]}, "seebeck_coefficient_with_scattering_by_density_of_states_microvolt_per_K": {"300 K": [81, -199, -94, -9], "600 K": [1, -28, -137, -16], "900 K": [-50, -57, -104, -29]}, "seebeck_coefficient_by_axis_microvolt_per_K": {"best conducting": {"300 K": [212, -312, -148, -21], "600 K": [248, 227, -202, -47], "900 K": [231, 228, -170, -74]}, "second": {"300 K": [-273, -173, -91, -31], "600 K": [-165, -190, -9, -67], "900 K": [-124, -131, 176, -104]}, "third": {"300 K": [6, -283, -162, 7], "600 K": [4, -43, -197, -16], "900 K": [-19, -32, -127, -42]}}, "conductivity_over_relaxation_time_1e18_per_ohm_m_s": {"300 K": [0.21, 0.41, 3.4, 27], "600 K": [2.2, 2.1, 3.6, 27], "900 K": [5.7, 5.7, 6.0, 26]}, "conductivity_over_relaxation_time_by_axis_1e18_per_ohm_m_s": {"best conducting": {"300 K": [0.37, 0.54, 5.3, 53], "600 K": [3.7, 3.3, 5.7, 51], "900 K": [8.5, 8.1, 8.3, 47]}, "second": {"300 K": [0.16, 0.49, 3.3, 24], "600 K": [1.8, 2.0, 3.0, 24], "900 K": [5.7, 5.9, 6.0, 24]}, "third": {"300 K": [0.085, 0.18, 1.8, 5.3], "600 K": [0.97, 0.99, 2.2, 5.7], "900 K": [3.0, 3.0, 3.7, 6.2]}}, "undoped_seebeck_coefficient_microvolt_per_K": {"300 K": 139, "600 K": 100, "900 K": 70}, "undoped_seebeck_coefficient_with_scattering_by_density_of_states_microvolt_per_K": {"300 K": 140, "600 K": 4, "900 K": -50}, "undoped_seebeck_coefficient_by_axis_microvolt_per_K": {"best conducting": {"300 K": 271, "600 K": 250, "900 K": 231}, "second": {"300 K": -215, "600 K": -161, "900 K": -123}, "third": {"300 K": 92, "600 K": 9, "900 K": -18}}, "undoped_conductivity_over_relaxation_time_1e18_per_ohm_m_s": {"300 K": 0.22, "600 K": 2.2, "900 K": 5.7}, "undoped_conductivity_over_relaxation_time_by_axis_1e18_per_ohm_m_s": {"best conducting": {"300 K": 0.41, "600 K": 3.7, "900 K": 8.5}, "second": {"300 K": 0.14, "600 K": 1.8, "900 K": 5.7}, "third": {"300 K": 0.088, "600 K": 0.97, "900 K": 3.0}}, "undoped_carriers_of_each_sign_per_cm3": {"300 K": 2e+18, "600 K": 2.6e+19, "900 K": 8.3e+19}, "fermi_level_above_the_conduction_band_bottom_eV": {"300 K": [-0.07, -0.03, 0.05, 0.33], "600 K": [-0.06, -0.05, 0.02, 0.32], "900 K": [-0.04, -0.04, 0.01, 0.3]}, "conductivity_mass_in_electron_masses": {"300 K": [0.76, 0.77, 0.82, 1.0], "600 K": [0.86, 0.86, 0.88, 1.0], "900 K": [0.93, 0.93, 0.94, 1.1]}, "seebeck_mass_in_electron_masses": {"300 K": [1.1, 1.1, 1.1, 0.75], "600 K": [1.1, 1.1, 1.1, 0.86], "900 K": [1.0, 1.0, 1.0, 0.95]}, "highest_power_factor_over_relaxation_time_1e10_W_per_m_K2_s": {"300 K": 6.0, "600 K": 12, "900 K": 17}, "doping_at_that_power_factor_per_cm3": {"300 K": 9e+19, "600 K": 3e+20, "900 K": 6e+20}, "seebeck_coefficient_at_that_power_factor_microvolt_per_K": {"300 K": -140, "600 K": -124, "900 K": -101}, "gap_of_these_bands_eV": 0.13}, "ground_state": {"method": "r²SCAN", "program": "dft", "energy_above_hull_meV_per_atom": 11, "magnetic_order": "none"}, "notes_on_the_results": {"notes": ["The undoped crystal's own electrons and holes change the coefficient by 10 μV/K or more up to 10¹⁹ per cm³ at 300 K, up to 10²⁰ at 600 K and up to 10²⁰ at 900 K, and the second set's often at heavier doping and lower temperature too. Those values, of which some even have their sign reversed, hang on the gap, and on giving electrons and holes the same relaxation time. HSE06 gives these bands a gap of 0.33 eV.", "The bands have a gap of 0.13 eV, against a gap of 0.13 eV without spin–orbit coupling. A narrow gap or an overlap can change much with the method, and these results with it.", "Within 0.3 eV of their bottom, the conduction bands have minima at the zone-boundary point k = (0, 1, 0) (one valley) and at Γ (one valley, 0.07 eV higher). Here k is in the reciprocal axes of the conventional cell. Valleys with a barrier of under 15 meV between them count as one. Where two bands cross, the interpolation can make the crossing look like a valley.", "The sums count the calculated bands' states within 1.2 eV of the band edges, with BoltzTraP2's limit on the Fermi function's argument (fd._FD_XMAX) set to 60. For the second set, our script finds the mean squared velocity at each energy in bins of 0.005 meV, on up to eight randomly shifted k-meshes.", "BoltzTraP2 interpolated the bands from 2,332 k-points that symmetry leaves distinct, and misses further points near the edges by about 1 meV. The crystal's lattice planes lie up to 10.7 Å apart, so each k-point near a band edge was put on a line of 16 across the zone, at right angles to those planes. As a check, the sums were repeated with lines of half as many, and with a Fourier series that is smoother from one line to the next, and on a coarser mesh of the interpolated bands, each time with other random shifts. That changes the given tables of Seebeck coefficients and conductivities by 4% or less, with a coefficient's size taken as at least 86 μV/K and at most 500.", "The undoped values hang on the gap, and the coefficient above all on the assumption that electrons and holes have the same relaxation time. At 900 K the two sets disagree even in its sign, so the bands alone don't settle it."]}, "run_times": {"this_property": ["r²SCAN+SOC single point with band energies, 4 runs (24 atoms, 48 k-points): from 45 s (bands at 39 k-points) to 2.5 min (bands at 188 k-points) on 16 vCPUs (AMD EPYC), summing to 6.6 min.", "r²SCAN+SOC single point with band energies, 8 runs (24 atoms, 48 k-points): from 2.9 min (bands at 236 k-points) to 15 min (bands at 237 k-points) on 16 vCPUs (Intel Xeon), summing to 50 min.", "BoltzTraP2, band interpolation and Boltzmann transport, 4 runs (24 atoms, 12 bands): from 12 s (1,196 irreducible k-points) to 51 s (2,332 irreducible k-points) on 4 vCPUs (AMD EPYC), summing to 2.2 min.", "BoltzTraP2, band interpolation and search for valleys (24 atoms, 12 bands, 445 irreducible k-points): 2 s on 4 vCPUs (AMD EPYC).", "Together these used 15 vCPU-hours."]}}